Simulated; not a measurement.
{"formula": "Ba4GeBi4", "space_group": "P4_2/nmc", "property": "Bader charges", "method": {"name": "r²SCAN+rVV10, with Bader's analysis of the density", "program": "our DFT code", "known_error": "In our tests on over 100 crystals, our DFT code's and VASP's mean charges of an element differed by 0.01 e in the median, and by about 0.3 e at most, in perchlorates, where our DFT code's match a calculation with all the electrons."}, "notes": ["A Bader charge is not an oxidation state: in a salt it's usually smaller, and in an alloy it also counts how the atoms share the space.", "Our own script averages the atoms' charges, and gives any maximum of the density on a bond between two like atoms of a non-metal or metalloid to those atoms.", "Electrons between the atoms, as in an electride, count as an atom's unless the density has a maximum there.", "The values leave out spin–orbit coupling."], "caution": "The crystal's structure or ground state is in some doubt; see the notes after the results.", "values": {"mean_charges_e": {"Ba": 1.28, "Ge": -0.27, "Bi": -1.22}, "mean_basin_volumes_Å3": {"Ba": 31.6, "Ge": 22.9, "Bi": 55.5}}, "structure": {"origin_choice": 2, "cell": {"a": 10.095, "c": 7.288}, "sites": [["Ba", "8g", 0.25, 0.0108, 0.5508], ["Ge", "2a", 0.75, 0.25, 0.75], ["Bi", "8g", 0.25, 0.5165, 0.0425]], "relaxed_in": "r²SCAN+rVV10", "starting_structure": "a calculated one from the Alexandria database"}, "ground_state": {"method": "r²SCAN+rVV10", "program": "our DFT code", "energy_above_hull_meV_per_atom": 59, "magnetic_order": "none"}, "notes_on_the_results": {"notes": ["The remaining notes are on the crystal's structure and ground state.", "The ground state's bands, in r²SCAN+rVV10, touch or overlap only slightly, and that functional can close a real gap.", "Spin–orbit coupling takes the ground state's density of states at the Fermi level from 0.13 to 0.18 per eV per atom."]}, "run_times": {"this_property": ["Our DFT code, r²SCAN+rVV10 single point with Bader charges (18 atoms, 175 k-points): 37 s on 16 vCPUs (Intel Xeon)."]}}